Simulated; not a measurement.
{"formula": "Nb2Se3", "space_group": "P2_1/m", "property": "phonon-limited electrical resistivity", "method": {"name": "An attempt at harmonic phonons and their coupling to the electrons by linear response in r²SCAN, without spin–orbit coupling", "program": "dft", "known_error": "In our tests, several metals that have been made had an imaginary phonon in PBEsol, and of the 48 that didn't, three had one in r²SCAN."}, "values": {"resistivity_300K_microohm_cm": null}, "structure": {"cell": {"a": 6.601, "b": 3.471, "c": 9.293, "beta": 104.17}, "sites": [["Nb", "2e", 0.1148, 0.25, 0.1341], ["Nb", "2e", 0.3216, 0.25, 0.5023], ["Se", "2e", 0.5248, 0.25, 0.298], ["Se", "2e", 0.7304, 0.25, 0.0123], ["Se", "2e", 0.9666, 0.25, 0.6576]], "relaxed_in": "r²SCAN", "starting_structure": "a measured one from the Crystallography Open Database"}, "ground_state": {"method": "r²SCAN", "program": "dft", "energy_above_hull_meV_per_atom": 38, "magnetic_order": "none"}, "notes_on_the_results": {"notes": ["No value is given. In r²SCAN it has an imaginary harmonic phonon, of 2.8i meV at q = (0, 0.33, 0) in the reciprocal axes of the cell that is given. The crystal may distort, or be held by its atoms' own motion, or the functional may be wrong. A mode this small can also come from too few k-points. In that phonon, Nb has 78% of the atoms' mean square displacement and Se 22%. That displacement is 75% along b and 25% in the plane of a and c. Of the mean square motion between Nb and its nearest neighbours (Se), 12% is along the bonds and the rest across them. The run stops at the first phonon past about 2.5i meV, so any that it hadn't reached may be more strongly imaginary. There were 3 runs, in which the phonons' mesh, the k-points and the Fermi surface's mesh stood for supercells of the following widths. At 12, 35 and 93 Å, some phonons came out imaginary between the calculated wavevectors. At 14, 28 and 111 Å, the same happened. At 16, 33 and 98 Å, a calculated phonon was imaginary, at 2.8i meV."]}, "run_times": {"this_property": ["r²SCAN single point (10 atoms, 48 k-points): 8 s on 4 vCPUs (AMD EPYC).", "r²SCAN single point (10 atoms, 440 k-points): 10 s on 16 vCPUs (AMD EPYC).", "r²SCAN relaxation (10 atoms, 180 k-points, 2 steps): 8 s on 16 vCPUs (AMD EPYC).", "r²SCAN DFPT electron–phonon coupling with its ground state, Boltzmann resistivity and Eliashberg equations, stopped early after an imaginary phonon, 3 runs (10 atoms): from 20 min (144 k-points, 18-point q-mesh) to 2.0 h (96 k-points, 12-point q-mesh) on 60 vCPUs (Intel Xeon), summing to 4.0 h.", "Together these used 240 vCPU-hours."]}}